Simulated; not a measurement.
{"formula": "LiInSnCl6", "space_group": "P-31c", "property": "spin–orbit splittings at the band edges", "method": {"name": "r²SCAN with spin–orbit coupling", "program": "dft", "known_error": "In our tests on 11 semiconductors with no atom heavier than tellurium, r²SCAN's split-off energies were typically 5% under the measured ones (in Carrier and Wei, arXiv:cond-mat/0403409), while its gaps are usually too narrow, and its spin splittings have had only one test against measurement (Sakano et al., arXiv:1205.3005)."}, "notes": ["The bands, and so the gap, were made self-consistent with spin–orbit coupling, with no atom moved.", "The crystal has an inversion, which with time reversal keeps every level twofold, so no band's spins are split.", "Coordinates of k are in the reciprocal axes of the conventional cell.", "The remaining notes are on the crystal's structure and ground state.", "The gap of a halide in r²SCAN+rVV10 is typically 25 to 35% too narrow, by our tests."], "values": {"r²SCAN_gap_without_the_coupling_eV": 2.71, "r²SCAN_gap_with_the_coupling_eV": 2.69, "valence_top_at": "near k = (0.33, 0.33, 0.33)", "conduction_bottom_at": "M", "valence_spin_splitting_meV": 0, "valence_spin_splitting_coefficient_α_eV_Å": 0, "conduction_spin_splitting_meV": 0, "conduction_spin_splitting_coefficient_α_eV_Å": 0}, "structure": {"cell": {"a": 6.501, "c": 12.195}, "sites": [["Li", "2c", "1/3", "2/3", 0.25], ["In", "2d", "2/3", "1/3", 0.25], ["Sn", "2b", 0, 0, 0], ["Cl", "12i", 0.0014, 0.3601, 0.6323]], "relaxed_in": "r²SCAN+rVV10", "starting_structure": "a calculated one from the Alexandria database"}, "ground_state": {"method": "r²SCAN+rVV10", "program": "dft", "energy_above_hull_meV_per_atom": 23, "magnetic_order": "none"}, "notes_on_the_results": {"notes": ["Without the coupling, neither edge is a threefold level that lies clear of the other bands, so no split-off energy is given."]}, "run_times": {"this_property": ["r²SCAN single point, 2 runs (18 atoms): 9 s (32 k-points) and 16 s (108 k-points) on 4 vCPUs (Intel Xeon).", "r²SCAN single point with band energies, 4 runs (18 atoms, 32 k-points): from 7 s (bands at 26 k-points) to 11 s (bands at 31 k-points) on 16 vCPUs, summing to 37 s.", "r²SCAN single point with band energies (18 atoms, 32 k-points, bands at 15 k-points): 18 s on 4 vCPUs (Intel Xeon).", "r²SCAN+SOC single point with band energies (18 atoms, 32 k-points, with a search for the band edges over many further k-points): 26 s on 16 vCPUs (Intel Xeon).", "Together these used 20 vCPU-minutes."]}}